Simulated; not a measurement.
{"formula": "Th(C2O4)2·2H2O", "space_group": "C2/c", "property": "relaxed structure and formation energy", "method": {"name": "r²SCAN+rVV10", "program": "our DFT code", "known_error": "On molecular and organic crystals with hydrogen in our tests, none with a Hubbard U, it put 14 formation energies 0.1 eV per atom below their measured enthalpies, and made volumes 5% too small, on average. Its competing phases and elements may have used one too. Put on one zero, their energies agreed within 0.13 meV per atom in nine of ten, but about one magnetic run in fifty ended in another state."}, "notes": ["The values with spin–orbit coupling rest on a further run, with no atom moved. All the others leave it out. In our tests on ThN and ThTe, the coupling raised the formation energy by 0.01 eV per atom in our DFT code, but by 0.06 and 0.03 in VASP.", "The hull is built from a list of measured and predicted phases of these elements, in the same method. Most of those were relaxed by a learned potential and then loosely by DFT, which in a few left the potential's cell as it was.", "In our tests the cohesive energies of Th to Cm missed by up to 1 eV per atom.", "The formation energy leaves out zero-point energy, which matters with so much hydrogen.", "A label such as H1 counts that element's sites, in the structure's order.", "The formation energy is relative to fcc Th, H₂ molecules, graphite and O₂ molecules.", "Our list of phases has no other structure of this formula, so none was compared.", "Thorium has no stable isotope, so this crystal is radioactive.", "The gap in r²SCAN+rVV10 is typically 20 to 30% too narrow, by our tests."], "structure": {"cell": {"a": 9.95, "b": 8.611, "c": 9.644, "beta": 90.98}, "sites": [["Th", "4e", 0, 0.2455, 0.25], ["H", "8f", 0.196, 0.2522, 0.6452], ["H", "8f", 0.2083, 0.1284, 0.768], ["C", "8f", 0.0509, 0.4536, 0.5436], ["C", "8f", 0.0685, 0.0317, 0.9769], ["O", "8f", 0.0839, 0.3223, 0.4988], ["O", "8f", 0.0933, 0.484, 0.1526], ["O", "8f", 0.1074, 0.0145, 0.3598], ["O", "8f", 0.1289, 0.1217, 0.0571], ["O", "8f", 0.2476, 0.2848, 0.278]], "relaxed_in": "r²SCAN+rVV10", "before_relaxation": {"source": "a measured one from the Crystallography Open Database", "space_group": "C2/c", "cell": {"a": 10.403, "b": 8.476, "c": 9.757, "beta": 90.04}, "sites": [["Th", "4e", 0, 0.2464, 0.25], ["H", "8f", 0.198, 0.271, 0.692], ["H", "8f", 0.224, 0.148, 0.782], ["C", "8f", 0.0518, 0.4529, 0.5377], ["C", "8f", 0.0641, 0.035, 0.9742], ["O", "8f", 0.0883, 0.3274, 0.4846], ["O", "8f", 0.0911, 0.4909, 0.1496], ["O", "8f", 0.1015, 0.0115, 0.3583], ["O", "8f", 0.1196, 0.1291, 0.0522], ["O", "8f", 0.2404, 0.274, 0.2662]]}}, "values": {"formation_energy_eV_per_atom": -1.635, "energy_above_hull_meV_per_atom": 68, "cohesive_energy_eV_per_atom": 5.58, "band_gap_eV": 3.83, "gap_is_direct": false, "least_direct_gap_eV": 3.85, "density_g_per_cm3": 3.57, "volume_Å3_per_atom": 10.87, "magnetic_order": "none", "formation_energy_with_spin_orbit_eV_per_atom": -1.635, "band_gap_with_spin_orbit_eV": 3.82, "least_direct_gap_with_spin_orbit_eV": 3.84, "dimensions_of_bonding": 2, "is_polar": false, "nearest_neighbours_Å": {"H–O": 0.97, "C–O": 1.24, "Th–O": 2.45}, "neighbours": {"Th": "10 O at 2.45 to 2.61 Å", "H1 and H2": "1 O at 0.97 to 0.98 Å, facing 1 O at 1.83 to 1.88 Å (O–H···O 172 to 179°)", "C1 and C2": "2 O at 1.24 to 1.26 Å (126 to 127° apart) and 1 C at 1.53 to 1.54 Å", "O1, O2, O3 and O4": "1 C at 1.24 to 1.26 Å and 1 Th at 2.45 to 2.61 Å", "O5": "2 H at 0.97 and 0.98 Å (110° apart) and 1 Th at 2.50 Å"}, "lowest_mixture_of_other_formulas": [{"formula": "Th(CO3)2", "space_group": "C2/c", "share_of_atoms": 0.474, "formation_energy_eV_per_atom": -2.423, "structure_is_by_analogy": true}, {"formula": "H2O", "space_group": "R-3", "share_of_atoms": 0.316, "formation_energy_eV_per_atom": -1.067, "structure_is_from": "the Materials Project"}, {"formula": "CO2", "space_group": "Pa-3", "share_of_atoms": 0.158, "formation_energy_eV_per_atom": -1.384, "structure_is_from": "the Materials Project"}, {"formula": "C", "share_of_atoms": 0.053}], "energy_above_that_mixture_meV_per_atom": 68}, "measured": ["Measured at an unlisted temperature: a = 10.403 Å, b = 8.476 Å, c = 9.757 Å and β = 90.04° (Clavier et al., Inorganic Chemistry, 2010; COD 4314912). The relaxed volume is 4.0% smaller. In the measured cell, the relaxed fractional coordinates put every atom but H within 0.17 Å of its measured place, and every H within 0.49 Å. A measured place of H is often rough, above all where it was found with X-rays, which hardly see H and put it too near the atom that it is bonded to.", "Measured: volume 11.32 Å³/atom (296 K, diffraction)."], "notes_on_the_results": {"notes": ["DFT reaches this structure both by itself and after a learned potential has taken the relaxation's first steps. No distortion of lower symmetry was looked for, except any that an order of spins or orbitals brings, so the crystal may be unstable against one.", "The strongest bonds, judged by their lengths, form layers, and the shortest contact between those is H–O at 1.83 Å. Between atoms other than H it is O–O at 2.80 Å.", "The relaxed crystal is itself among the listed phases, one from the Materials Project, and the Materials Project or the COD lists a sample in its space group.", "No moments survive from a start with parallel spins.", "The band gap is indirect, from Γ to the zone-boundary point k = (1, 0, 0). The least direct gap lies at Γ. Here k is in the reciprocal axes of the conventional cell."]}, "run_times": {"relaxation_and_ground_state": ["The learned potential PET-MAD, first guess at the structure, which DFT may not use (38 atoms): 32 s on 4 vCPUs (AMD EPYC).", "Our DFT code, r²SCAN+rVV10 single point, 2 runs (38 atoms, 24 k-points, spin-polarised): 10 to 18 s each on 16 vCPUs (AMD EPYC).", "Our DFT code, r²SCAN+rVV10 single point (38 atoms, 16 k-points): 10 s on 4 vCPUs (AMD EPYC).", "Our DFT code, r²SCAN+rVV10 relaxation, 4 runs (38 atoms): from 9 s (16 k-points, 8 steps) to 17 s (100 k-points, 2 steps) on 16 vCPUs (AMD EPYC), summing to 54 s.", "Our DFT code, r²SCAN+rVV10 single point with band energies, 3 runs (38 atoms, 24 k-points): from 7 s (bands at 15 k-points) to 15 s (bands at 79 k-points) on 16 vCPUs (AMD EPYC), summing to 30 s.", "Our DFT code, r²SCAN+rVV10+SOC single point with band energies (38 atoms, 16 k-points, bands at 11 k-points): 22 s on 16 vCPUs (AMD EPYC).", "Together these used 39 vCPU-minutes."]}}